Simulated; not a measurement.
{"formula": "C10H22PPt", "space_group": "P-1", "property": "spin–orbit splittings at the band edges", "method": {"name": "r²SCAN with spin–orbit coupling", "program": "dft", "known_error": "In our tests on 11 semiconductors with no atom heavier than tellurium, r²SCAN's split-off energies were typically 5% under the measured ones (in Carrier and Wei, arXiv:cond-mat/0403409), while its gaps are usually too narrow, and its spin splittings have had only one test against measurement (Sakano et al., arXiv:1205.3005)."}, "notes": ["The bands, and so the gap, were made self-consistent with spin–orbit coupling, with no atom moved.", "The crystal has an inversion, which with time reversal keeps every level twofold, so no band's spins are split.", "Coordinates of k are in the reciprocal axes of the conventional cell.", "The remaining notes are on the crystal's structure and ground state.", "In a crystal of molecules, the gap in r²SCAN+rVV10 was typically 35 to 45% narrower than by G₀W₀ in our tests."], "values": {"r²SCAN_gap_without_the_coupling_eV": 3.37, "r²SCAN_gap_with_the_coupling_eV": 3.34, "valence_top_at": "near k = (−0.46, 0.5, 0.04)", "conduction_bottom_at": "zone-boundary point k = (0.5, 0, −0.5)", "valence_spin_splitting_meV": 0, "valence_spin_splitting_coefficient_α_eV_Å": 0, "conduction_spin_splitting_meV": 0, "conduction_spin_splitting_coefficient_α_eV_Å": 0}, "structure": {"cell": {"a": 7.821, "b": 8.045, "c": 9.78, "alpha": 93.83, "beta": 95.75, "gamma": 109.31}, "sites": [["Pt", "2i", 0.1167, 0.1095, 0.4301], ["C", "2i", -0.0066, 0.3002, 0.8793], ["C", "2i", 0.0479, 0.3262, 0.7344], ["C", "2i", 0.1206, 0.6819, 0.3641], ["C", "2i", 0.243, 0.2282, 0.2641], ["C", "2i", 0.193, 0.5085, 0.733], ["C", "2i", 0.2361, 0.0063, 0.9001], ["C", "2i", 0.3486, 0.3159, 0.3927], ["C", "2i", 0.3116, 0.1105, 0.7812], ["C", "2i", 0.3925, 0.9994, 0.6916], ["C", "2i", 0.4614, 0.2853, 0.839], ["P", "2i", 0.1199, 0.1397, 0.6648], ["H", "2i", -0.0711, 0.3967, 0.9087], ["H", "2i", 0.1046, 0.8321, 0.1175], ["H", "2i", 0.0865, 0.6622, 0.4688], ["H", "2i", 0.1696, 0.5762, 0.3277], ["H", "2i", 0.1111, 0.3202, 0.9568], ["H", "2i", 0.1624, 0.2933, 0.2057], ["H", "2i", 0.1361, 0.8771, 0.861], ["H", "2i", 0.2304, 0.809, 0.368], ["H", "2i", 0.1318, 0.6101, 0.7555], ["H", "2i", 0.239, 0.5244, 0.6315], ["H", "2i", 0.1707, 0.0756, 0.9656], ["H", "2i", 0.2881, 0.875, 0.6465], ["H", "2i", 0.2913, 0.1422, 0.2002], ["H", "2i", 0.3499, 0.4466, 0.429], ["H", "2i", 0.3123, 0.534, 0.8095], ["H", "2i", 0.3484, -0.0146, 0.965], ["H", "2i", 0.4533, 0.0704, 0.6075], ["H", "2i", 0.4222, 0.7438, 0.1095], ["H", "2i", 0.4735, 0.2905, 0.4263], ["H", "2i", 0.4152, 0.3597, 0.916], ["H", "2i", 0.4985, 0.9685, 0.756], ["H", "2i", 0.4901, 0.6304, 0.242]], "relaxed_in": "r²SCAN+rVV10", "starting_structure": "a measured one from the Crystallography Open Database"}, "ground_state": {"method": "r²SCAN+rVV10", "program": "dft", "energy_above_hull_meV_per_atom": 97, "magnetic_order": "none"}, "notes_on_the_results": {"notes": ["Without the coupling, neither edge is a threefold level that lies clear of the other bands, so no split-off energy is given.", "The remaining notes are on the crystal's structure and ground state.", "Its volume ends 9% smaller than in the measured structure from which it began. The calculation leaves out thermal and zero-point expansion."]}, "run_times": {"this_property": ["r²SCAN single point, 2 runs (68 atoms): 7 s (18 k-points) and 35 s (75 k-points) on 16 vCPUs (Intel Xeon).", "r²SCAN single point with band energies, 2 runs (68 atoms, 18 k-points): 11 s (bands at 54 k-points) and 57 s (bands at 108 k-points) on 16 vCPUs.", "r²SCAN+SOC single point with band energies (68 atoms, 18 k-points, with a search for the band edges over many further k-points): 31 s on 16 vCPUs (Intel Xeon).", "Together these used 38 vCPU-minutes."]}}